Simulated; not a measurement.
{"material": "amorphous Ta₈₀Sr₂₀ oxide", "family": "amorphous high-κ oxides", "design": {"base": "Ta", "second": "Sr", "second_percent": 20, "third": null, "third_percent": 0, "fourth": null, "fourth_percent": 0, "nitrogen": 0}, "nominal_atomic_percent": {"O": 68.75, "Sr": 6.25, "Ta": 25.0}, "method": "The learned potential PET-MAD-S 1.6 cooled 6 melts of about 96 atoms (starting temperature 4000 to 4400 K) at 88 to 97 K/ps, with its pressure corrected to DFT's, to 45% of their starting temperature, and then to 300 K in a few ps. r²SCAN+rVV10 then relaxed each glass's atoms and volume at 0 K. Springs kept the hot anions from pairing. So fast a quench leaves more disorder than a real glass has, and the composition may really crystallise or unmix. VASP then calculated the cells in r²SCAN+rVV10 at one k-point, without spin. A cell counts as relaxed if no force is over 0.15 eV/Å. A learned potential proposes how the ions follow a strain or a field, and directions in which it slides are pinned. That can leave one cell's modulus a fifth too high. The moduli are Voigt's averages, an upper bound. Neighbours are counted within 1.32 times the cation's usual distance to its three nearest anions, and their means are over the cations. The mean bond length averages each kind of bond's median. The formation energy is from the elements' crystals and molecules, whose runs had their own cutoff and k-meshes, with no correction. The electrons' responses are plain r²SCAN's. The spectrum is of independent electrons on a finer mesh, with the empty bands raised by HSE06's shift. Tauc's line is fitted where α is 30,000 to 200,000 per cm, and no gap is given where it ends well below the cells' lowest transitions. The index is at 633 nm, from ε∞ in a finite field, with that spectrum's dispersion.", "check_against_measurements": {"summary": "Against measurements on dense films and bulk glasses of oxides and oxynitrides, this method's mean error, and its root-mean-square error in a change, were: density 1% low and 5% (45 cases); Young's modulus 18% low and 21% (29 cases); index 1% high and 3% (34 cases); dielectric constant κ 3% low and 37% (76 cases); Tauc gap 13% low and 23% (31 cases, and 1 with no value). Over amorphous materials of all sorts, they were 1% high and 2% for 50 bond lengths, and 1% high and 13% for 53 coordination numbers. No formation energy or thermal conductivity was compared.", "properties": {"density": {"bar": "met", "least_change_taken_as_resolved": "12%"}, "Young's modulus": {"bar": "missed, with an error in a change of 21% (23% among films), against a bar of 11% and 64% for predicting no change", "least_change_taken_as_resolved": "26%"}, "refractive index": {"bar": "missed, with an error in a change of 4.1% among films, against a bar of 3.5% and 19% for predicting no change", "least_change_taken_as_resolved": "7%"}, "dielectric constant κ": {"bar": "missed, with an error in a change of 37% (45% among films), against a bar of 15% and 90% for predicting no change", "least_change_taken_as_resolved": "57%"}, "Tauc gap": {"bar": "missed, with an error in a change of 23%, against a bar of 9% and 39% for predicting no change", "least_change_taken_as_resolved": "26%"}, "mean bond length": {"bar": "missed, with an error in a change of 2.7% among films, against a bar of 2% and 22% for predicting no change", "least_change_taken_as_resolved": "4%"}, "mean coordination number": {"bar": "missed, with an error in a change of 13% (15% among films), against a bar of 10% and 69% for predicting no change", "least_change_taken_as_resolved": "17%"}}}, "density_g_per_cm3": {"mean": 7.076, "standard_error": 0.099, "cells": 6}, "youngs_modulus_gpa": {"mean": 75.919, "standard_error": 5.925, "cells": 5}, "refractive_index": {"mean": 1.992, "standard_error": 0.014, "cells": 4}, "static_dielectric_constant": {"mean": 16.144, "standard_error": 0.92, "cells": 4}, "tauc_gap_ev": {"mean": 4.684, "standard_error": 0.023, "cells": 4}, "mean_coordination": {"mean": 6.017, "standard_error": 0.043, "cells": 6}, "mean_bond_length_angstrom": {"mean": 2.12, "standard_error": 0.004, "cells": 6}, "formation_energy_ev_per_atom": {"mean": -3.109, "standard_error": 0.007, "cells": 6}, "reuss_lower_bound_on_youngs_modulus_gpa": 61.343, "neighbours": {"O": {"Sr": {"number": 0.667, "median_distance_angstrom": 2.595}, "Ta": {"number": 2.068, "median_distance_angstrom": 1.967}}, "Sr": {"O": {"number": 7.333, "median_distance_angstrom": 2.595}}, "Ta": {"O": {"number": 5.688, "median_distance_angstrom": 1.967}}}, "spectrum": {"note": "Near and below the gap it includes the defect states that so fast a quench leaves.", "photon_energy_ev": [3.7, 4.2, 4.7, 5.2, 5.7, 6.2, 6.7, 7.2, 7.7], "epsilon_2": [0.0, 0.0, 0.038, 0.533, 1.832, 3.463, 4.453, 4.829, 4.704]}, "notes_on_the_results": {"remarks": ["Cell 2 gave no elastic constants. They came out unstable, which this method's noise can cause.", "HSE06's highest filled and lowest empty levels at Γ, which may be a defect's, lie 4.58, 4.52, 4.31, 4.80 eV apart in the cells. It puts the six levels on each side of the gap 1.05 eV further apart, on average, than r²SCAN does.", "Tauc's line is fitted to the cells' mean r²SCAN spectrum of independent electrons, raised by that much, where α is 30,000 to 200,000 cm⁻¹. α first reaches 10,000 cm⁻¹ at 4.85 eV and 100,000 cm⁻¹ at 5.40 eV.", "The cells' own indices are 2.008, 1.982, 2.020, 1.956, and those cells' mean density is 6.948 g/cm³."]}, "run_times": ["melt and quench on the learned potential PET-MAD-S 1.6 (with VASP's single points, to correct its pressure), 6 runs (96 atoms): 5,537 to 16,046 s each on 4 vCPUs (AMD EPYC).", "r²SCAN+rVV10 relaxation in VASP, 6 runs (96 atoms): 349 to 3,327 s each on 16 vCPUs (AMD EPYC, Intel Xeon).", "r²SCAN response to a field in VASP, 4 runs (96 atoms): 2,451 to 2,763 s each on 16 vCPUs (AMD EPYC).", "r²SCAN+rVV10 force constants in VASP, 4 runs (96 atoms): 574 to 793 s each on 16 vCPUs (AMD EPYC).", "r²SCAN+rVV10 elastic constants in VASP, 5 runs (96 atoms): 761 to 1,449 s each on 16 vCPUs (AMD EPYC, Intel Xeon).", "HSE06 levels in VASP, 4 runs (96 atoms): 266 to 360 s each on 16 vCPUs (AMD EPYC, Intel Xeon).", "r²SCAN optical spectrum in VASP, 4 runs (96 atoms): 603 to 1,015 s each on 16 vCPUs (AMD EPYC, Intel Xeon).", "r²SCAN response to a field in VASP (again, by damped steps, as the Born charges had missed their sum rule) (96 atoms): 5,346 s on 16 vCPUs (AMD EPYC).", "r²SCAN+rVV10 elastic constants in VASP, with no result: 1,889 s on 16 vCPUs (AMD EPYC)."]}